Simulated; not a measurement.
{"formula": "Na3YSc2Te6", "space_group": "C2/m", "property": "effective masses", "method": {"name": "r²SCAN+rVV10 without spin–orbit coupling or phonons, as the bare bands' conductivity masses, averaged over each edge's carriers at 300 K", "program": "The DFT code and BoltzTraP2 26.3.1", "known_error": "In our tests against HSE06 with spin–orbit coupling, r²SCAN's mean masses were 8% off for the electrons of 12 semiconductors and 13% off for the holes of nine, which were mostly too light."}, "notes": ["A carrier's mass is the harmonic mean over directions.", "The distance to the next band is the least at one k-point, among the states within 0.1 eV of the edge.", "Spin–orbit coupling on its heavy atoms can change the masses markedly.", "Coordinates of k are in the reciprocal axes of the conventional cell.", "The remaining notes are on the crystal's structure and ground state.", "Without spin–orbit coupling, a narrow gap in r²SCAN+rVV10 of a compound of Sb, Te, Hg or Tl can be too wide as well as too narrow.", "With spin–orbit coupling a gap in r²SCAN+rVV10 is usually too narrow, so it needn't be nearer the real one than the gap without."], "values": {"electron_mass_mₑ": 0.62, "electron_masses_by_direction_mₑ": {"along b": 0.52, "at 3° from a": 0.54, "at 3° from the normal to the ab plane": 0.93}, "electron_density_of_states_mass_mₑ": 1.6, "effective_density_of_conduction_states_at_300_K_per_cm3": 5e+19, "conduction_bottom_at": "zone-boundary point k = (0, 1, 0)", "distance_to_the_next_conduction_band_eV": 0.18, "hole_mass_mₑ": 0.46, "hole_masses_by_direction_mₑ": {"along a": 0.32, "along b": 0.32, "normal to the ab plane": 2.9}, "hole_density_of_states_mass_mₑ": 0.95, "effective_density_of_valence_states_at_300_K_per_cm3": 2.3e+19, "valence_top_at": "Γ", "distance_to_the_next_valence_band_eV": 0.0}, "structure": {"cell": {"a": 7.405, "b": 12.828, "c": 7.816, "beta": 108.43}, "sites": [["Na", "2a", 0, 0, 0], ["Na", "4g", 0, 0.3376, 0], ["Y", "2d", 0, 0.5, 0.5], ["Sc", "4h", 0, 0.1674, 0.5], ["Te", "4i", 0.2304, 0, 0.7266], ["Te", "8j", 0.2484, 0.3275, 0.7274]], "relaxed_in": "r²SCAN+rVV10", "starting_structure": "a calculated one from the Alexandria database"}, "ground_state": {"method": "r²SCAN+rVV10", "program": "dft", "energy_above_hull_meV_per_atom": 5, "magnetic_order": "none"}, "run_times": {"this_property": ["r²SCAN+rVV10 single point with band energies, 6 runs (12 atoms, 3×3×3 k-mesh): from 7 s (bands at 53 k-points) to 29 s (bands at 320 k-points) on 16 vCPUs, summing to 1.8 min.", "BoltzTraP2, band interpolation and Boltzmann transport (12 atoms, 6 bands, 763 irreducible k-points): 26 s on 4 vCPUs (AMD EPYC).", "Together these used 31 vCPU-minutes."]}}